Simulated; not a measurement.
{"formula": "CaLa2Cu2O7", "space_group": "I4/mmm", "property": "altermagnetism and spin splitting", "method": {"name": "r²SCAN", "program": "dft", "known_error": "Its classing of a given order agreed with a second analysis for all 137 antiferromagnets in our tests, so it is as sure as the calculated order and structure."}, "notes": ["The remaining notes are on the crystal's structure and ground state.", "r²SCAN can choose the wrong magnetic order, or give one to a crystal that really has none."], "caution": "The crystal's structure or ground state is in some doubt; see the notes after the results.", "structure": {"cell": {"a": 3.813, "c": 20.207}, "sites": [["Ca", "2a", 0, 0, 0], ["La", "4e", 0, 0, 0.1781], ["Cu", "4e", 0, 0, 0.4063], ["O", "2b", 0, 0, 0.5], ["O", "4e", 0, 0, 0.2977], ["O", "8g", 0, 0.5, 0.0979]], "relaxed_in": "r²SCAN", "starting_structure": "a calculated one from the Alexandria database"}, "values": {"is_altermagnet": false, "largest_spin_moment_within_a_sphere_μB": 0.67}, "ground_state": {"method": "r²SCAN", "program": "dft", "energy_above_hull_meV_per_atom": 70, "magnetic_order": "antiferromagnetic"}, "notes_on_the_results": {"notes": ["In the calculated order, spins are opposed in all of the Cu–Cu pairs at 3.79 Å and in all at 3.81 Å. The real crystal's pattern can be another.", "It isn't an altermagnet, since a translation takes one spin's atoms to the other's, which makes the two spins' bands the same at every k-point. None of the orders that were searched is one.", "The remaining notes are on the crystal's structure and ground state.", "Without a U, the gap in r²SCAN of a compound with moments on an open d shell can be several times too narrow."]}}